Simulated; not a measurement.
{"formula": "CsTlVCl6", "space_group": "C2", "property": "band gap", "method": {"name": "HSE06, without phonons or spin–orbit coupling, but for the values that name the coupling", "program": "dft", "known_error": "In our tests on 44 magnetic insulators of 3d metals, HSE06 missed the measured gap, mostly an edge of absorption, by 0.7 eV on average, and was usually too wide."}, "notes": ["The least direct gap is taken within one spin.", "HSE06's band edges were sought on its k-mesh, at points where the ground state's bands lie at or near their edges, and where its own levels pointed to a narrower gap. So a place that symmetry doesn't fix is usually taken from those bands, and is only rough.", "HSE06 can hold up moments and open a false gap in a compound that is really a metal, as many with one d electron or a mixed valence are.", "That is with the moments along c, and is only an estimate, since a magnet's band edges may be other states in the two methods.", "Coordinates of k are in the reciprocal axes of the conventional cell.", "The remaining notes are on the crystal's structure and ground state.", "r²SCAN+U+rVV10 can choose the wrong magnetic order, or give one to a crystal that really has none.", "A U can give moments to a compound with one d electron that really has none, as it does the metal SrVO₃, and VO₂, whose ions really pair.", "With a U, an order of the d orbitals can distort a crystal far more than it really does."], "caution": "The crystal's structure or ground state is in some doubt; see the notes after the results.", "values": {"band_gap_eV": 1.71, "gap_type": "indirect, but nearly direct", "valence_top_at": "near k = (0.5, 0, 0)", "conduction_bottom_at": "zone-boundary point k = (0.5, 0.5, 0)", "least_direct_gap_eV": 1.72, "least_direct_gap_at": "near k = (0.5, 0, 0)", "band_gap_with_spin_orbit_eV": 1.69, "sizes_of_the_largest_moments_within_atomic_spheres_μB": {"V": 0.96}}, "structure": {"cell": {"a": 8.026, "b": 10.474, "c": 6.823, "beta": 95.42}, "sites": [["Cs", "2a", 0, 0, 0], ["Tl", "2b", 0, 0.7393, 0.5], ["V", "2b", 0, 0.3367, 0.5], ["Cl", "4c", 0.1565, 0.4943, 0.6692], ["Cl", "4c", 0.1655, 0.1869, 0.6712], ["Cl", "4c", 0.1799, 0.3338, 0.2471]], "relaxed_in": "r²SCAN+U+rVV10 (U = 1 eV on V)", "starting_structure": "a calculated one from the Alexandria database"}, "ground_state": {"method": "r²SCAN+U+rVV10", "program": "dft", "energy_above_hull_meV_per_atom": 114, "band_gap_eV": 0.88, "band_gap_with_spin_orbit_eV": 0.87, "magnetic_order": "ferromagnetic", "kind_of_order_is_decided_in_this_method": false}, "notes_on_the_results": {"notes": ["At their nearest, the two edges' k-points lie 0.30 Å⁻¹ apart.", "Both edges belong to the majority spin.", "The gap with spin–orbit coupling is HSE06's, less the 0.02 eV that the coupling takes from the gap in r²SCAN+U+rVV10 on this structure.", "The remaining notes are on the crystal's structure and ground state.", "The crystal's relaxation moved far from the starting structure.", "The crystal's relaxation began in space group P312 with 9 atoms in the primitive cell, and didn't keep that symmetry.", "The magnetic order is undecided, since the lowest states are too close to rank with confidence."]}, "run_times": {"this_property": ["HSE06 single point with band energies (9 atoms, 24 k-points, bands at 6 k-points, spin-polarised): 42 s on 16 vCPUs (Intel Xeon)."]}}